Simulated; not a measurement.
{"formula": "Hg3Se2Cl2", "space_group": "I2_13", "property": "point defect", "of": {"defect": "Cl vacancy"}, "method": {"name": "DD-RSH-CAM supercell at one k-point, with the atoms held where r²SCAN+rVV10 left them after a search in PBEsol, and corrected for its size", "program": "VASP 6.6.1, with our DFT code for the band gap and the permittivities, and pydefect 0.10.1 for the correction", "known_error": "Seven anion vacancies' levels were 0.2 eV from measured ones on average."}, "notes": ["Charges from +1 to −1 were calculated, in a supercell of 56 atoms whose images lie 12.8 Å apart. There, at one mean-value k-point, away from Γ, VASP relaxed eight defect structures with PBEsol, and then, with r²SCAN+rVV10, the best at each charge that the defect held. A relaxation stops, often at its first step in the second functional, once it is predicted to gain under 4 meV more in the first or 8 meV in the second, and that gain is counted. One that runs out of steps may have up to 50 meV left. The size correction (after Kumagai and Oba) uses a static permittivity of 14.2.", "VASP then ran DD-RSH-CAM on four of the defect's structures and on the perfect cell, with the atoms held. Those are the states that were stable in r²SCAN or might become so, and the hybrid hasn't tested any other charge. The valence-band top is the perfect cell's highest level, moved by r²SCAN's step from its k-point to the true top, and the gap of 3.5 eV is DD-RSH-CAM's by our DFT code. These values leave out spin–orbit coupling, which narrows the ground state's gap by 0.02 eV. DD-RSH-CAM's share of exact exchange falls from 100% at short range to 18% at long range, which is the inverse of the crystal's electronic permittivity, and is half way between at 0.4 Å.", "Only the nearest neighbours are listed, so longer bonds may be left out.", "The remaining notes are on the crystal's structure and ground state.", "The gap in r²SCAN+rVV10 is typically 20 to 30% too narrow, by our tests."], "structure": {"cell": {"a": 9.058}, "sites": [["Hg", "12b", 0.3084, 0, 0.25], ["Se", "8a", 0.2768, 0.2768, 0.2768], ["Cl", "8a", 0.0189, 0.0189, 0.0189]], "relaxed_in": "r²SCAN+rVV10", "starting_structure": "a measured one from the Crystallography Open Database"}, "values": {"host_band_gap_eV": 3.54, "stable_charges": [1, -1], "transition_levels": [{"charges": "+1/-1", "above_valence_band_eV": 2.78, "below_conduction_band_eV": 0.76}]}, "ground_state": {"method": "r²SCAN+rVV10", "program": "our DFT code", "energy_above_hull_meV_per_atom": 0, "magnetic_order": "none"}, "notes_on_the_results": {"notes": ["As the Fermi level rises through the gap, the defect's charge goes from +1 to −1. (+1/−1) lies 2.78 eV above the valence-band top and 0.76 eV below the conduction-band bottom. It takes more than one electron at once (negative U), and there the charge 0 lies 0.56 eV higher.", "Counting from the valence-band top, the study from r²SCAN+rVV10's energies, in HSE06's gap of 2.9 eV, has (+1/−1) at 2.16 eV. That puts (+1/−1) 0.73 eV below HSE06's conduction-band bottom.", "At a charge of +1, its 6 nearest Hg (at first 2.90 to 3.36 Å away) move by up to 0.3 Å outwards. At a charge of −1, one Hg atom nearby moves 1.3 Å towards the site, and then has 1 Hg at 2.68 Å and 2 Se at 2.70 to 2.91 Å, while one other Hg atom moves 1.1 Å towards the site."]}, "run_times": {"this_property": ["Our DFT code, r²SCAN DFPT permittivity and Born charges with their ground state (14 atoms, 4×4×4 k-mesh, further k-points of its own for the field's response): 21 s on 16 vCPUs (AMD EPYC).", "Our DFT code, RPA@r²SCAN dielectric matrix at one q-point with its ground state (14 atoms, 1 k-point, 1,550 empty bands, 150 eV screening cutoff): 18 s on 16 vCPUs (AMD EPYC).", "Our DFT code, DD-RSH-CAM single point (14 atoms, 3×3×3 k-mesh): 36 s on 16 vCPUs (Intel Xeon).", "Our DFT code, DD-RSH-CAM's screened stand-in single point with band energies (14 atoms, 3×3×3 k-mesh, bands at 1 k-point): 73 s on 16 vCPUs (Intel Xeon).", "Our DFT code, r²SCAN single point, 2 runs (14 atoms): 10 s (3×3×3 k-mesh) and 23 s (5×5×5 k-mesh) on 4 vCPUs (Intel Xeon).", "Our DFT code, r²SCAN single point with band energies, 2 runs (14 atoms, 3×3×3 k-mesh): 20 s (bands at 9 k-points) and 23 s (bands at 22 k-points) on 4 vCPUs (Intel Xeon).", "Our DFT code, HSE06 single point with band energies (14 atoms, 3×3×3 k-mesh, bands at 1 k-point): 30 s on 16 vCPUs (AMD EPYC).", "Our DFT code, r²SCAN single point with band energies (14 atoms, 4×4×4 k-mesh, bands at 4 k-points): 19 s on 4 vCPUs (Intel Xeon).", "Our DFT code, r²SCAN DFPT Γ-point phonons, permittivity and Born charges with their ground state (14 atoms, 4×4×4 k-mesh, further k-points of its own for the field's response): 45 s on 16 vCPUs (AMD EPYC).", "pydefect, finite-size charge corrections, 16 runs: 2 to 3 s each on 4 vCPUs, summing to 36 s.", "Its runs, timed or not, include those on the perfect crystal, and the semilocal search for the defect's structures."]}}